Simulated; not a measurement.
{"formula": "Mg2PdPt", "space_group": "I4/mmm", "property": "optical response and colour of a metal", "method": {"name": "r²SCAN", "program": "dft", "known_error": "In our tests on 21 metals, its reflectance near 633 nm missed the measured one by 4 percentage points in the median, but by 19 to 28 in copper, TiN and AuAl₂, and in an earlier test by 38 in VN."}, "notes": ["The spectrum is that of independent particles, without local fields or spin–orbit coupling. The free electrons' damping isn't calculated, but taken as 0.1 eV. The transitions between bands are smeared by 0.1 eV, and their lifetimes, which would smooth peaks and dips, are left out.", "A reflectance is a flat surface's at normal incidence, and the colour is that of its mirror reflection in daylight. They and ε are means over polarisations. The film is free-standing and has that mean ε, and the sunlight is AM1.5G. The sphere is far smaller than the wavelength, and a value for a range is a mean over photon energy.", "The lowest plasmon is taken as the first energy at which ε₁ rises through zero with an ε₂ under 2, or under 5 if that zero is sharp. The strongest peak of energy loss can lie far higher. Over 8 eV ε₁ often grazes zero, so the plasmon can be many eV wide, and another zero could have counted. Its energy hasn't been tested against measurement."], "structure": {"cell": {"a": 4.274, "c": 6.806}, "sites": [["Mg", "4d", 0, 0.5, 0.25], ["Pd", "2a", 0, 0, 0], ["Pt", "2b", 0, 0, 0.5]], "relaxed_in": "r²SCAN", "starting_structure": "a calculated one from the Open Quantum Materials Database"}, "values": {"unscreened_plasma_energy_of_free_electrons_eV": 6.87, "least_unscreened_plasma_energy_over_polarisations_eV": 6.29, "polarisation_of_plasmon_and_onset": "along c", "lowest_plasmon_eV": 15.5, "interband_onset_eV": null, "reflectance_percent": {"450 nm": 55, "550 nm": 65, "633 nm": 69, "650 nm": 70}, "permittivity_at_633_nm": {"ε1": -12, "ε2": 13}, "interband_ε2": {"0.5 eV": 41, "0.75 eV": 37, "1 eV": 30, "1.25 eV": 22, "1.5 eV": 16, "2 eV": 12, "3 eV": 9.1, "5 eV": 4.4}, "plasmonic_quality_−ε1/ε2_at_633_nm": 0.88, "colour_CIELAB": {"L*": 84, "a*": 0, "b*": 8, "C*": 8}, "sunlight_absorbed_by_an_opaque_piece_percent": 28, "daylight_through_a_10_nm_film_percent": 33, "width_of_hyperbolic_range_eV": 0.0, "absorption_of_a_small_sphere_in_water_um2_per_um3": {"400 to 700 nm": 23, "700 to 1350 nm": 3.8}, "mean_interband_ε2_from_800_to_2500_nm": 29}, "ground_state": {"method": "r²SCAN", "program": "dft", "energy_above_hull_meV_per_atom": 0, "magnetic_order": "none"}, "notes_on_the_results": {"notes": ["The free electrons' plasma energy is 6.87 eV (6.3 across c and 7.9 along c). The plasmon is given for light polarised along c, where the crystal conducts best. That polarisation's ε₁ first rises through zero at 7.06 eV, but with an ε₂ of 2.5 that is too damped to count as a plasmon. With such a loss a zero counts only if its width is under a fifth of its energy, and this one's width is more than that energy. The lowest zero that is sharp, or has little loss, is the plasmon at 15.50 eV.", "Up to 8 eV, the mean ε₂ of the transitions between bands has a local peak of 45 at 0.6 eV. For light polarised along c, the ε₂ of the transitions between bands is already over 1 at 0.3 eV, the lowest energy that is looked at, so no onset is given. A clear window, in which it stays under 1 just above the plasmon, is looked for only where the plasmon lies under 5 eV.", "At 633 nm, by axis, ε is −10 + 15i across c and −14 + 9.8i along c. Depending on the polarisation, it reflects 65% across c and 76% along c, a contrast of 11 points.", "The absorption of a small sphere of it in water has no strong, clear peak between 0.5 and 5 eV, but rises to 102 μm² per μm³ by 5 eV. The sphere's plasmon needs ε₁ near −3.5 and a small ε₂.", "From 6.74 eV to 6.95 eV, ε₁ is negative for one polarisation and positive for another. But to count as hyperbolic it has to be larger in size than ε₂ in both, and no such range is 0.05 eV wide. Within that stretch it comes nearest at 6.84 eV, where ε is 0.06 + 2.8i across c and −0.14 + 2.6i along c."]}, "run_times": {"this_property": ["r²SCAN single point with independent-particle optics (4 atoms, 10×10×10 k-mesh, 59 bands, k·p interpolation between the k-points): 40 s on 4 vCPUs (AMD EPYC)."]}}